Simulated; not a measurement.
{"formula": "Ti2Ni2AlSb", "space_group": "I-42d", "property": "electric field gradients and quadrupole couplings", "method": {"name": "r²SCAN", "program": "our DFT code", "known_error": "In our tests on 74 crystals, 83 quadrupole couplings of various elements lay typically 10% from the measured ones, and within 25% four times in five, though small ones can be far off."}, "notes": ["The gradients are for atoms at rest. Vzz is the tensor's principal value of largest size. A coupling is the size of eQVzz/h, for the isotope's tabulated quadrupole moment Q (Stone, IAEA, INDC(NDS)-0833, 2021).", "Spin–orbit coupling is left out, which can move the gradients at and beside Sb. In our tests it moved some heavy elements' by next to nothing, and Bi's in Bi₂Se₃ by over half.", "The gradient at Ni is less sure than the known error says. In our repeats of gradients over 0.3 × 10²¹ V/m² that passed our other checks, our DFT code's and VASP's sizes differed by over a quarter at 17 of 48 sites of Ni and 12 of 44 of Ir, against 4% of all others.", "The remaining notes are on the crystal's structure and ground state.", "In an intermetallic compound, boride, carbide or silicide of a transition metal, the gap in r²SCAN can be too wide as well as too narrow."], "caution": "Some of these results are doubtful; see the notes after them.", "structure": {"cell": {"a": 5.797, "c": 11.597}, "sites": [["Ti", "8c", 0, 0, 0.2432], ["Ni", "8d", 0.2422, 0.25, 0.125], ["Al", "4a", 0, 0, 0], ["Sb", "4b", 0, 0, 0.5]], "relaxed_in": "r²SCAN", "starting_structure": "a calculated one from the Open Quantum Materials Database"}, "values": {"sites": {"Ti": {"Vzz_1e21_V_per_m2": -1.73, "asymmetry": 0.94, "isotope": "49Ti", "quadrupole_coupling_size_MHz": 10.3, "highest_NQR_line_MHz": 2.0}, "Ni": {"Vzz_1e21_V_per_m2": 3.48, "asymmetry": 0.91, "isotope": "61Ni", "quadrupole_coupling_size_MHz": 13.6, "highest_NQR_line_MHz": 7.71}, "Al": {"Vzz_1e21_V_per_m2": -0.37, "asymmetry": 0.0, "isotope": "27Al", "quadrupole_coupling_size_MHz": 1.31, "highest_NQR_line_MHz": 0.393}, "Sb": {"Vzz_1e21_V_per_m2": 2.48, "asymmetry": 0.0, "Vzz_axis": "along c", "isotope": "121Sb", "quadrupole_coupling_size_MHz": 32.5, "highest_NQR_line_MHz": 9.75}}}, "ground_state": {"method": "r²SCAN", "program": "our DFT code", "energy_above_hull_meV_per_atom": 0, "magnetic_order": "none"}, "notes_on_the_results": {"notes": ["By Löwdin's projections, Sb's p orbital along the axis of Vzz holds 1.29 electrons, and the two across it 1.29 each on average. These counts move charge from anions to cations, so they compare only between sites with like neighbours, and to about 0.03 electron. In our tests an imbalance of under 0.2 electron followed the gradient poorly.", "Where the asymmetry is near 1, Vzz's sign and axis say little."]}, "run_times": {"this_property": ["Our DFT code, r²SCAN single point with electric field gradients (12 atoms, 200 k-points): 21 s on 4 vCPUs (AMD EPYC).", "Our DFT code, r²SCAN single point (12 atoms, 200 k-points): 27 s on 4 vCPUs (AMD EPYC).", "Together these used 3.2 vCPU-minutes."]}}